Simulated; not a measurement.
{"formula": "CsTlHfF6", "space_group": "P312", "property": "Bader charges", "method": {"name": "r²SCAN, with Bader's analysis of the density", "program": "our DFT code", "known_error": "In our tests on over 100 crystals, our DFT code's and VASP's mean charges of an element differed by 0.01 e in the median, and by about 0.3 e at most, in perchlorates, where our DFT code's match a calculation with all the electrons."}, "notes": ["A Bader charge is not an oxidation state: in a salt it's usually smaller, and in an alloy it also counts how the atoms share the space.", "Our own script averages the atoms' charges, and gives any maximum of the density on a bond between two like atoms of a non-metal or metalloid to those atoms.", "The values leave out spin–orbit coupling.", "The remaining notes are on the crystal's structure and ground state.", "The gap of a halide in r²SCAN is typically 25 to 35% too narrow, by our tests.", "With spin–orbit coupling a gap in r²SCAN is usually too narrow, so it needn't be nearer the real one than the gap without."], "structure": {"cell": {"a": 6.631, "c": 5.589}, "sites": [["Cs", "1a", 0, 0, 0], ["Tl", "1d", "1/3", "2/3", 0.5], ["Hf", "1f", "2/3", "1/3", 0.5], ["F", "6l", 0.4174, 0.0812, 0.7015]], "relaxed_in": "r²SCAN", "starting_structure": "a calculated one from the Alexandria database"}, "values": {"mean_charges_e": {"Cs": 0.95, "Tl": 0.9, "Hf": 2.89, "F": -0.79}, "mean_basin_volumes_Å3": {"Cs": 38.7, "Tl": 32.2, "Hf": 9.8, "F": 18.3}}, "ground_state": {"method": "r²SCAN", "program": "our DFT code", "energy_above_hull_meV_per_atom": 47, "magnetic_order": "none"}, "notes_on_the_results": {"notes": ["The basins leave out 10% of the cell, where the density is under 0.001 electrons per bohr³."]}, "run_times": {"this_property": ["Our DFT code, r²SCAN single point with Bader charges (9 atoms, 252 k-points): 15 s on 4 vCPUs (AMD EPYC)."]}}